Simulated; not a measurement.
{"formula": "Pd2Cu3", "space_group": "P4/mmm", "property": "optical response and colour of a metal", "method": {"name": "r²SCAN", "program": "dft", "known_error": "In our tests on 21 metals, its reflectance near 633 nm missed the measured one by 4 percentage points in the median, but by 19 to 28 in copper, TiN and AuAl₂, and in an earlier test by 38 in VN."}, "notes": ["The spectrum is that of independent particles, without local fields or spin–orbit coupling. The free electrons' damping isn't calculated, but taken as 0.1 eV. The transitions between bands are smeared by 0.1 eV, and their lifetimes, which would smooth peaks and dips, are left out.", "A reflectance is a flat surface's at normal incidence, and the colour is that of its mirror reflection in daylight. They and ε are means over polarisations. The film is free-standing and has that mean ε, and the sunlight is AM1.5G. The sphere is far smaller than the wavelength, and a value for a range is a mean over photon energy.", "r²SCAN puts the filled d bands of Cu too high, so any transitions from them begin too low, in a true metal by some tenths of an eV.", "The lowest plasmon is taken as the first energy at which ε₁ rises through zero with an ε₂ under 2, or under 5 if that zero is sharp."], "values": {"unscreened_plasma_energy_of_free_electrons_eV": 5.8, "polarisation_of_plasmon_and_onset": "none, as they are those of the mean ε", "lowest_plasmon_eV": null, "interband_onset_eV": null, "reflectance_percent": {"450 nm": 57, "550 nm": 62, "633 nm": 65, "650 nm": 66}, "permittivity_at_633_nm": {"ε1": -9.9, "ε2": 18}, "interband_ε2": {"0.5 eV": 27, "0.75 eV": 34, "1 eV": 37, "1.25 eV": 31, "1.5 eV": 27, "2 eV": 17, "3 eV": 9.3, "5 eV": 5.6}, "plasmonic_quality_−ε1/ε2_at_633_nm": 0.56, "colour_CIELAB": {"L*": 83, "a*": 0, "b*": 5, "C*": 5}, "sunlight_absorbed_by_an_opaque_piece_percent": 33, "daylight_through_a_10_nm_film_percent": 27, "width_of_hyperbolic_range_eV": 0.0, "absorption_of_a_small_sphere_in_water_um2_per_um3": {"400 to 700 nm": 20, "700 to 1350 nm": 4.4}, "mean_interband_ε2_from_800_to_2500_nm": 32}, "structure": {"cell": {"a": 2.973, "c": 14.56}, "sites": [["Pd", "2g", 0, 0, 0.1912], ["Pd", "2g", 0, 0, 0.3971], ["Cu", "1a", 0, 0, 0], ["Cu", "1d", 0.5, 0.5, 0.5], ["Cu", "2h", 0.5, 0.5, 0.0891], ["Cu", "2h", 0.5, 0.5, 0.2949]], "relaxed_in": "r²SCAN", "starting_structure": "a calculated one from the Materials Project"}, "ground_state": {"method": "r²SCAN", "program": "dft", "energy_above_hull_meV_per_atom": 8, "magnetic_order": "none"}, "notes_on_the_results": {"notes": ["The mean ε₁ first rises through zero at 7.34 eV, but with an ε₂ of 2.3 that is too damped to count as a plasmon. With such a loss a zero counts only if its width is under a fifth of its energy, and this one's width is 3.43 eV. The mean ε has no plasmon up to 24 eV.", "Up to 8 eV, the mean ε₂ of the transitions between bands has a local peak of 39 at 0.9 eV. It is already over 1 at 0.3 eV, the lowest energy that is looked at, so no onset is given.", "The absorption of a small sphere of it in water has no strong, clear peak between 0.5 and 5 eV, but rises to 72 μm² per μm³ by 5 eV. The sphere's plasmon needs ε₁ near −3.5 and a small ε₂."]}, "run_times": {"this_property": ["r²SCAN single point with independent-particle optics (10 atoms, 484 k-points, 242-point k-mesh for the optics, 157 bands, k·p interpolation between the k-points): 4.3 min on 4 vCPUs (Intel Xeon)."]}}